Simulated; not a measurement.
{"formula": "BaSb2B4O12", "space_group": "C2/c", "property": "surface energy and band edges", "of": {"face": "(1 0 -1)", "termination": "half a plane of O, with half a plane of O at 0.93 Å, B at 1.04 Å, half a plane of O at 1.52 Å, O at 1.60 Å, O at 2.27 Å, half a plane of O at 2.45 Å and B at 2.67 Å beneath it as cut"}, "method": {"name": "r²SCAN on a slab, with HSE06 for the band edges that are marked so", "program": "dft", "known_error": "In our tests on ten faces, ionisation energies were on average 0.4 eV off in HSE06 and 0.8 in r²SCAN, and up to 1.1 and 1.7 too low (MgO), and seven faces' affinities 0.3 and 0.4 eV off on average, and up to 0.9 and 1.2; the surface energy is untested."}, "notes": ["The band edges are the crystal's own, and leave out the face's states in the gap.", "The cut isn't flat, but goes round some atoms.", "The cut breaks 14.3 Ba–O (2.81 to 3.25 Å) and 5.7 Sb–O (1.95 to 1.99 Å) bonds per nm², for the two new faces together.", "The slab is bare and stoichiometric. A learned potential (PET-OMat) chose its cut and starting positions, from which r²SCAN relaxed it, with its middle held. A reconstruction may have been missed.", "The values leave out spin–orbit coupling.", "The remaining notes are on the crystal's structure and ground state.", "The gap in r²SCAN is typically 20 to 30% too narrow, by our tests."], "caution": "Some of these results are doubtful; see the notes after them.", "structure": {"cell": {"a": 6.982, "b": 11.857, "c": 11.108, "beta": 102.64}, "sites": [["Ba", "4e", 0, 0.5339, 0.25], ["Sb", "4c", 0.25, 0.25, 0], ["Sb", "4e", 0, 0.1924, 0.25], ["B", "8f", 0.1175, 0.0273, 0.8915], ["B", "8f", 0.1482, 0.1719, 0.6203], ["O", "8f", 0.0279, 0.2617, 0.5872], ["O", "8f", 0.0768, 0.0621, 0.6232], ["O", "8f", 0.1531, 0.3186, 0.3423], ["O", "8f", 0.1627, 0.0768, 0.3543], ["O", "8f", 0.1939, 0.1824, 0.1486], ["O", "8f", 0.2255, 0.4049, 0.0624]], "relaxed_in": "r²SCAN", "starting_structure": "a measured one from the Crystallography Open Database", "slab": {"atoms": 228, "thickness_A": 19.3, "surface_cell": {"a": 11.86, "b": 11.76, "gamma": 90.0}}}, "values": {"surface_energy_J_per_m2": 0.89, "ionisation_energy_eV": 8.15, "electron_affinity_eV": 3.82, "ionisation_energy_hse06_eV": 9.02, "electron_affinity_hse06_eV": 3.54, "gap_at_face_eV": 2.95, "filled_surface_states_above_valence_top_eV": 1.09, "empty_surface_states_below_conduction_bottom_eV": 0.3, "tensile_surface_stress_averaged_over_directions_N_per_m": 2.5, "outer_atoms_move_out_from_slab_middle_A": {"O": -1.68}}, "ground_state": {"method": "r²SCAN", "program": "dft", "energy_above_hull_meV_per_atom": 0, "magnetic_order": "none"}, "notes_on_the_results": {"notes": ["Relaxing moves O atoms by up to 2.2 Å, so the values are of a face that has rearranged, and may no longer end as it was cut."]}, "run_times": {"this_property": ["The learned potential PET-OMat, first guess at the structure, which DFT may not use (38 atoms): 8 s on 4 vCPUs (Intel Xeon).", "The learned potential PET-OMat, screening and relaxations of candidate slabs, 4 runs: from 3.8 min (at most 128 atoms, 1 face) to 16 min (at most 128 atoms, 9 faces) on 16 vCPUs (AMD EPYC), summing to 36 min.", "r²SCAN relaxation in a fixed cell, 6 runs (cell with vacuum): from 47 s (76 atoms, 6 k-points, 12 steps) to 3.2 min (228 atoms, 4 k-points, 8 steps) on 16 vCPUs (AMD EPYC), summing to 11 min.", "r²SCAN single point, 15 runs: from 12 s (38 atoms, 32 k-points) to 9.6 min (152 atoms, 40 k-points, cell with vacuum) on 16 vCPUs, summing to 24 min.", "r²SCAN single point with band energies, 3 runs (cell with vacuum): from 1.9 min (114 atoms, 15 k-points, bands at 17 k-points) to 4.8 min (228 atoms, 4 k-points, bands at 12 k-points) on 16 vCPUs (AMD EPYC), summing to 9.6 min.", "r²SCAN single point with band energies, 2 runs (38 atoms, bands at 1 k-point): 11 s (12 k-points) and 13 s (18 k-points) on 4 vCPUs (AMD EPYC).", "HSE06 single point (38 atoms, 12 k-points): 20 s on 16 vCPUs (AMD EPYC).", "HSE06 single point, 3 runs (cell with vacuum): from 63 s (76 atoms, 2 k-points) to 9.6 min (152 atoms, 4 k-points) on 16 vCPUs (AMD EPYC), summing to 13 min.", "Together these used 25 vCPU-hours.", "These runs were for 4 cuts of its faces together."]}}